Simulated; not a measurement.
{"subject": "Diffusion of one O adatom on Ni(111)", "series": ["Adatoms on Ni(111), in which the adatom changes", "O adatoms on metals' close-packed faces, in which the substrate's metal changes"], "substrate": "The cell has Ni₆₄ and one adatom, in 10.05 × 10.05 Å at 60°, and is 22.0 Å high. It was cut from the fcc crystal (a = 3.554 Å in RPBE), with close-packed rows along x, and its lowest 32 atoms are held. In RPBE the slab's moments of over 0.3 μB are all parallel. The clean slab was relaxed in each semilocal method, also from one random shake, which found nothing lower by over 0.02 eV. No other reconstruction was tried, whatever the real face does.", "method": {"RPBE": "Plane-wave PAW in the DFT code, with a cutoff of 510 eV (the middle of a smooth one), 3 × 3 k-points centred on Γ, Gaussian smearing of 0.15 eV extrapolated to zero, and a dipole correction. Spin is collinear, with a free moment. Each site and saddle is converged to 0.03 eV/Å on DFT's own forces, and each saddle's DFT curvature along its path is negative or nearly zero, unless a doubt says otherwise. Forces had an SCF tolerance of 1e-6 eV an atom, which is looser than the default. Each energy had the default, and the program's search for lower electronic states. In a magnetic slab that search keeps the order of the slab's moments.", "r²SCAN+rVV10": "Converged in the same way at its own lattice constant (-2.5%), with a cutoff of 570 eV. Its points began at RPBE's, and it had no search of its own for other sites or paths.", "search": "The learned potential PET-MAD-S v1.6.0, corrected to this case's 12 RPBE points, proposed the structures. From 6 unlike places it found 2 sites and traced 2 paths between sites. Exchange with the surface's atoms isn't covered. Every energy here is DFT's, but which sites a saddle joins, and the stability of each point in other directions, rest on that corrected potential.", "left_out": "The energies have no zero-point or thermal part, and no spin–orbit coupling. The cell is neutral, and the surface has no defects but those named."}, "known_errors": ["Against 87 measured barriers on flat faces, mostly of metals, r²SCAN+rVV10's median error is 26% (0.08 eV), more often too high than too low, which misses our mark of 20%. Between cases that share an adatom or a substrate and differ by over 0.1 eV, it has the right order in 169 of 186 pairs, with a mean error of 47% of the mean difference. The measurements have errors too, and those of different laboratories sometimes differ severalfold. On the 67 that all three have, the median errors are 25% in r²SCAN+rVV10, 26% in PBEsol and 19% in RPBE.", "Against 26 measured adsorption energies of metal atoms, nearly all on metals, r²SCAN+rVV10's median error is 26% (0.53 eV; always guessing the measured median gives 15%), and it binds too strongly in 21. That misses our mark of 10%.", "A harder search from other starts, begun on another potential, was made for 24 random cases of this sort. It changed none of 31 barriers by over 0.03 eV, and 2 more had a value in only one of the searches. Rearranged structures are only met by chance, and it met one over 0.1 eV below the usual search's lowest in 1 of those cases. In one its lowest site was 1.6 eV (20%) higher.", "In 15 random cases on flat metals, two more layers with a finer k-mesh and more vacuum changed barriers by a mean of 0.01 eV (2% of their mean size) and at most 0.03 eV, and adsorption energies by a mean of 0.04 eV (1% or less of their mean size) and at most 0.14 eV. In 1 case the larger cell gave no barrier. In one more the two cells' lowest sites were unlike structures, 2.8 eV apart.", "In 11 random cases on flat metals, a wider cell changed barriers by a mean of 0.01 eV (3% of their mean size) and at most 0.07 eV, and adsorption energies by a mean of 0.04 eV (1% of their mean size) and at most 0.11 eV. In one more the two cells' lowest sites were unlike structures, 1.1 eV apart."], "meanings": "An adsorption energy is from the clean slab and the free atom, and is negative where the atom binds. A barrier for hopping is the highest saddle on the lowest route that was found from the adatom's lowest site to a copy of it, less that site's energy. A structure counts as rearranged, and not as a site, if an atom of the slab has left its place, or if the adatom lies over 2 Å below where it would touch the slab from above (by covalent radii).", "energies_eV": {"barrier for hopping, in the easiest direction": {"RPBE": 0.5, "r²SCAN+rVV10": 0.615}, "adsorption energy": {"RPBE": -5.006, "r²SCAN+rVV10": -5.539}}, "rates_per_second": {"about": "At 25, 100, 250 and 400 °C, for crossing one copy of that saddle from the site that its barrier counts from, by transition-state theory with no tunnelling or recrossing. Every method takes RPBE's prefactors, which treat the adatom alone, on a held slab, as a quantum harmonic oscillator. The prefactors haven't been checked against measurements, and an error of 0.1 eV in a barrier changes a rate 49-fold at 25 °C and 5.6-fold at 400 °C.", "hopping, in the easiest direction": {"prefactor": "9.3e12, 9.1e12, 8.9e12, 8.9e12 (from vibrations of 11.3, 11.3 and 14.1 THz at the site, and 13.9 and 14.8 THz across the saddle)", "RPBE": "3.3e4, 1.6e6, 1.4e8, 1.6e9", "r²SCAN+rVV10": "3.7e2, 4.5e4, 1.1e7, 2.2e8"}}, "routes_in_RPBE": {"barrier for hopping, in the easiest direction": "Routes of this height span the whole plane. On the corrected potential one of them has 2 moves, of 1.5 and 1.5 Å, and advances by (2.5, 0.0) Å."}, "sites_and_saddles_in_RPBE": {"lowest site": {"place": "an fcc hollow (above no atom of the second layer)", "nearest_neighbours_A": "3 Ni at 1.85", "height_over_the_clean_slab's_outermost_atom_A": 1.2, "most_displaced_atom_of_the_slab": "Ni, by 0.11 Å", "adatom's_Bader_charge_e": -0.89, "adatom's_Hirshfeld_moment_muB_along_the_top_layer's": 0.14, "change_in_the_work_function_eV": 0.18, "atoms_around_the_adatom_A": "O 0.00 0.00 0.00; Ni -1.29 -0.74 -1.10; Ni 0.00 1.49 -1.10; Ni 1.29 -0.74 -1.10; Ni 0.00 -2.96 -1.22; Ni -2.56 1.48 -1.22; Ni 2.56 1.48 -1.22; Ni 0.00 -1.45 -3.22; Ni 1.25 0.72 -3.22; Ni -1.25 0.72 -3.22; Ni -2.52 -2.91 -1.21; Ni -3.78 -0.73 -1.21; Ni 2.52 -2.91 -1.21; Ni 1.26 3.64 -1.21; Ni 3.78 -0.73 -1.21; Ni -1.26 3.64 -1.21"}, "saddle of the hop": {"energy_over_the_lowest_site_eV": 0.5, "place": "a bridge", "nearest_neighbours_A": "2 Ni at 1.80", "height_over_the_clean_slab's_outermost_atom_A": 1.26, "most_displaced_atom_of_the_slab": "Ni, by 0.11 Å", "adatom's_Bader_charge_e": -0.86, "adatom's_Hirshfeld_moment_muB_along_the_top_layer's": 0.21, "change_in_the_work_function_eV": 0.2, "adatom's_rough_share_of_the_motion_along_the_path": 0.88, "atoms_around_the_adatom_A": "O 0.00 0.00 0.00; Ni -0.69 1.15 -1.19; Ni 0.65 -1.17 -1.19; Ni 1.86 1.07 -1.20; Ni -1.91 -1.10 -1.21; Ni 0.60 0.35 -3.29; Ni 3.16 -1.12 -1.28; Ni 0.61 3.30 -1.28; Ni -0.65 -3.32 -1.28; Ni -3.20 1.10 -1.28; Ni -0.64 -1.82 -3.28; Ni -1.90 0.36 -3.28; Ni 1.88 -3.29 -1.27; Ni -1.92 3.27 -1.27; Ni -0.65 2.53 -3.28; Ni 1.86 -1.82 -3.28"}, "other site 1": {"energy_over_the_lowest_site_eV": 0.113, "place": "an hcp hollow (above an atom of the second layer)", "nearest_neighbours_A": "3 Ni at 1.85", "height_over_the_clean_slab's_outermost_atom_A": 1.22, "most_displaced_atom_of_the_slab": "Ni, by 0.11 Å", "adatom's_Bader_charge_e": -0.89, "adatom's_Hirshfeld_moment_muB_along_the_top_layer's": 0.17, "change_in_the_work_function_eV": 0.18, "atoms_around_the_adatom_A": "O 0.00 0.00 0.00; Ni 1.29 0.74 -1.11; Ni -1.29 0.74 -1.11; Ni 0.00 -1.48 -1.11; Ni 2.56 -1.48 -1.24; Ni 0.00 2.95 -1.24; Ni -2.56 -1.48 -1.24; Ni 0.00 0.00 -3.25; Ni 2.52 2.91 -1.22; Ni 3.78 0.73 -1.22; Ni -2.52 2.91 -1.22; Ni -3.78 0.73 -1.22; Ni -1.26 -3.64 -1.22; Ni 1.26 -3.64 -1.22; Ni -2.50 0.01 -3.23; Ni 1.26 2.16 -3.23; Ni -1.26 2.16 -3.23; Ni -1.25 -2.17 -3.23; Ni 2.50 0.01 -3.23; Ni 1.25 -2.17 -3.23"}}, "clean_surface": {"work_function_eV": {"RPBE": 4.86, "r²SCAN+rVV10": 4.98}, "top_layer's_d_band_centre_from_the_Fermi_level_eV": {"RPBE": {"Ni": -1.41}}, "largest_Hirshfeld_moment_of_an_atom_muB": {"RPBE": 0.71, "r²SCAN+rVV10": 0.84}}, "free_atom": {"moment_muB": {"RPBE": 2.0, "r²SCAN+rVV10": 2.0}}, "run_times": ["r²SCAN+rVV10 relaxation of a bulk metal in the DFT code (1 atoms): 9 s on 8 vCPUs (AMD EPYC).", "r²SCAN+rVV10 relaxation of a clean slab (64 atoms): 390 s on 16 vCPUs (AMD EPYC).", "RPBE relaxation of a bulk metal in the DFT code (1 atoms): 8 s on 8 vCPUs (AMD EPYC).", "RPBE relaxation of a clean slab, 2 runs (64 atoms): 31 to 157 s each on 16 vCPUs (AMD EPYC).", "search for sites and paths on the learned potential PET-MAD-S v1.6.0 (65 atoms): 132 s on 8 vCPUs (AMD EPYC).", "RPBE single points that steer the search in the DFT code, 3 runs (65 atoms): 100 to 151 s each on 16 vCPUs (AMD EPYC, Intel Xeon).", "search for sites and paths on the learned potential PET-MAD-S v1.6.0, corrected to the DFT points so far, 2 runs (65 atoms): 174 to 225 s each on 8 vCPUs (AMD EPYC).", "RPBE points that settle a minimum, and its search for lower states, in the DFT code, 2 runs (65 atoms): 234 to 425 s each on 16 vCPUs (AMD EPYC, Intel Xeon).", "RPBE points that settle a saddle, and its search for lower states, in the DFT code (65 atoms): 389 s on 16 vCPUs (Intel Xeon).", "RPBE single point of a clean slab, with the search for lower states, in the DFT code (64 atoms): 162 s on 16 vCPUs (AMD EPYC).", "RPBE states of a free atom in the DFT code (1 atoms): 16 s on 8 vCPUs (AMD EPYC).", "RPBE single points for the adatom's vibrations in the DFT code, 2 runs (65 atoms): 612 to 631 s each on 16 vCPUs (AMD EPYC 9755, Intel Xeon).", "r²SCAN+rVV10 single point of a clean slab, with the search for lower states, in the DFT code (64 atoms): 671 s on 16 vCPUs (Intel Xeon 6975P-C).", "r²SCAN+rVV10 states of a free atom in the DFT code (1 atoms): 51 s on 8 vCPUs (AMD EPYC).", "r²SCAN+rVV10 points that settle a minimum, and its search for lower states, in the DFT code, 2 runs (65 atoms): 603 to 691 s each on 16 vCPUs (Intel Xeon).", "r²SCAN+rVV10 points that settle a saddle, and its search for lower states, in the DFT code (65 atoms): 685 s on 16 vCPUs (AMD EPYC)."]}